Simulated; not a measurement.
{"formula": "AlSb", "space_group": "F-43m", "property": "a dopant's or impurity's charge states, levels and formation energy", "of": {"defect": "interstitial Mo"}, "series": ["Guests between the atoms in AlSb (F-43m)", "Mo between the atoms in different crystals"], "results": {"r²SCAN+rVV10": {"method": {"name": "r²SCAN+rVV10 supercell at one k-point, searched from several starting structures in PBEsol, corrected for its size, and set against HSE06's band edges, with the energies of the states that are stable or nearly so from a larger supercell of 128 atoms at four k-points", "program": "VASP 6.6.1 for the supercells and the alignment of the band edges, and our DFT code for the host's permittivities, gap in HSE06 and competing phases, with our own scripts for the search, the relaxations and the size correction", "known_error": "As it's run here, against 10 measured levels of interstitials (all in Si or Ge), this method was 0.08 eV off on average, or 7% of the gap (18% at worst), where guessing mid-gap is 27% off. Any that it didn't find in the gap (2) count as at its edge. That passed our mark. As it's run here, against 33 measured levels of 4d and 5d metals on a site (21 in Si or Ge), this method was 0.18 eV off on average, or 14% of the gap (35% at worst), and mostly too high, where guessing mid-gap is 26% off. Any that it didn't find in the gap (5) count as at its edge. That passed our mark. The tests of the method as it's run here weren't blind: the calculation, and our rules for which values count, were refined after results on those cases had been seen, though nothing was fitted to them. Formation energies were checked only for 8 interstitial 3d metals in Si, and were 0.43 eV (16%) from measured ones on average, and mostly too low.", "formation_energies": "They are VASP's, all shifted by under 0.01 eV, which is our DFT code's difference from it on single points at a charge of 0, each with its own elements. That is because VASP's PAW files here are lighter."}, "values": {"host_band_gap_in_HSE06_eV": 1.76, "stable_charges": [2, 1, 0], "transition_levels": [{"charges": "+2/+1", "above_valence_band_eV": 0.16, "below_conduction_band_eV": 1.6}, {"charges": "+1/0", "above_valence_band_eV": 0.58, "below_conduction_band_eV": 1.18}], "formation_energy_with_fermi_level_at_valence_band_top_eV": {"+2": 2.13, "+1": 2.29, "0": 2.87, "-1": 4.73, "-2": 7.01}, "formation_energy_with_fermi_level_in_mid_gap_eV": 2.87, "growth_for_these_energies": {"favours_the_defect": "most", "chemical_potentials_from_elements_at_0_K_eV": {"Mo": -0.18}, "in_equilibrium_with": ["elemental Sb", "solid Mo₃Al from the Materials Project"]}, "unpaired_electrons": {"+2": 2, "+1": 1, "0": 0}, "capture_of_a_carrier": {"check_of_the_relaxation_energy": {"method": "r²SCAN+rVV10 in VASP, on its own structures, corrected for each cell's size", "in_the_first_supercell_at_one_k_point_eV": 0.13, "in_128_atoms_with_four_k_points_eV": 0.13}, "charge_before": 1, "captures": "electron", "zero_phonon_line_eV": 1.18, "relaxation_energy_eV": 0.13, "mean_phonon_energy_meV": 31, "huang_rhys_factor": 4.1, "classical_barrier_to_nonradiative_capture_eV": 2.16, "emission_peak_if_radiative_eV": 1.05, "emission_width_at_300_K_eV": 0.2}}, "bader_charges": {"method": "Bader's partition of r²SCAN+rVV10's density in our DFT code, on VASP's structures and spins, in units of e. They are usually much smaller than formal charges.", "by_the_cell's_charge": {"+2": {"guest": 0.09, "nearest_neighbours": [{"element": "Al", "count": 4, "mean_charge": 1.79, "in_the_perfect_crystal": 1.84}, {"element": "Sb", "count": 6, "mean_charge": -1.65, "in_the_perfect_crystal": -1.84}]}, "+1": {"guest": -0.19, "nearest_neighbours": [{"element": "Al", "count": 4, "mean_charge": 1.81, "in_the_perfect_crystal": 1.84}, {"element": "Sb", "count": 6, "mean_charge": -1.71, "in_the_perfect_crystal": -1.84}]}, "0": {"guest": -0.48, "nearest_neighbours": [{"element": "Al", "count": 4, "mean_charge": 1.84, "in_the_perfect_crystal": 1.84}, {"element": "Sb", "count": 6, "mean_charge": -1.76, "in_the_perfect_crystal": -1.84}]}}}, "second_code": {"method": "Our DFT code repeated the stable states in r²SCAN+rVV10 as single points on VASP's structures and spins, with its own PAW files and its own energies of the elements. It then searched each for a lower electronic state, with the spin free and the atoms held. The structures, the band edges, any change in a larger supercell and any hydrogen-like estimate are taken from the first calculation, so those aren't checked.", "levels_above_valence_band": {"(+2/+1)": {"VASP_eV": 0.16, "dft_eV": 0.18, "difference_as_percent_of_the_gap": 1.0}, "(+1/0)": {"VASP_eV": 0.58, "dft_eV": 0.6, "difference_as_percent_of_the_gap": 1.0}}, "formation_energy_from_the_elements_in_mid_gap": {"VASP_eV": 2.69, "dft_eV": 2.69, "difference_as_percent": 0.0}, "search_by_charge": {"+2": "It found no state more than 0.05 eV lower.", "+1": "It found no state more than 0.05 eV lower.", "0": "It found no state more than 0.05 eV lower."}}, "g0w0": {"method": "Our DFT code ran G₀W₀ from r²SCAN, without spin–orbit coupling, on the host's own cell, with a k-mesh of 4×4×4, and on the defect's closed shells, with the supercell's 54 sites and one k-point. A closed shell's quasiparticle gives the level with the atoms held, and our own code corrects that for the cell's size, taking its charge as a point. VASP's energy of the relaxation that follows is added where an electron leaves, and subtracted where one arrives. A level that takes several electrons at once is the mean of its steps. These levels weren't converged in the cell's size or checked against measurements, and a d or f level can depend strongly on the functional from which G₀W₀ starts.", "host's_gap_eV": 1.95, "levels": {"(+1/0)": {"r²SCAN+rVV10's_level_as_percent_of_HSE06's_gap": 33, "G₀W₀'s_level_above_its_valence_band_eV": 0.62, "as_percent_of_its_gap": 32, "steps": [{"from_charge": 0, "to_charge": 1, "G₀W₀'s_level_with_the_atoms_held_eV": 0.53, "r²SCAN+rVV10's_relaxation_energy_eV": 0.13, "change_in_a_larger_supercell_eV": -0.04}]}}}}, "HSE06": {"method": {"name": "HSE06 supercell at one k-point, with the atoms relaxed from where r²SCAN+rVV10 left them after a search in PBEsol, and corrected for its size, with r²SCAN+rVV10's changes of energy in a larger supercell of 128 atoms at four k-points", "program": "Our DFT code, after the semilocal runs in VASP 6.6.1, with our own scripts for the search, the relaxations and the size correction", "known_error": "As it's run here, against 9 measured levels of interstitials (all in Si or Ge), this method was 0.13 eV off on average, or 12% of the gap (28% at worst), where guessing mid-gap is 26% off. Any that it didn't find in the gap (2) count as at its edge. That missed our pass mark, since it lacked over a fifth of the levels. It gave no value for 1 more. As it's run here, against 33 measured levels of 4d and 5d metals on a site (21 in Si or Ge), this method was 0.12 eV off on average, or 10% of the gap (32% at worst), and mostly too high, where guessing mid-gap is 26% off. Any that it didn't find in the gap (6) count as at its edge. That passed our mark. The tests of the method as it's run here weren't blind: the calculation, and our rules for which values count, were refined after results on those cases had been seen, though nothing was fitted to them."}, "values": {"host_band_gap_eV": 1.76, "stable_charges": [2, 1, 0], "transition_levels": [{"charges": "+2/+1", "above_valence_band_eV": 0.07, "below_conduction_band_eV": 1.68}, {"charges": "+1/0", "above_valence_band_eV": 0.53, "below_conduction_band_eV": 1.23}], "capture_of_a_carrier": {"check_of_the_relaxation_energy": {"method": "r²SCAN+rVV10 in VASP, on its own structures, corrected for each cell's size", "in_the_first_supercell_at_one_k_point_eV": 0.13, "in_128_atoms_with_four_k_points_eV": 0.13}, "charge_before": 1, "captures": "electron", "zero_phonon_line_eV": 1.23, "relaxation_energy_eV": 0.13, "mean_phonon_energy_meV": 31, "huang_rhys_factor": 4.4, "classical_barrier_to_nonradiative_capture_eV": 2.22, "emission_peak_if_radiative_eV": 1.09, "emission_width_at_300_K_eV": 0.21}}}, "DD-RSH-CAM": {"method": {"name": "DD-RSH-CAM supercell at one k-point, with the atoms relaxed from where r²SCAN+rVV10 left them after a search in PBEsol, and corrected for its size, with r²SCAN+rVV10's changes of energy in a larger supercell of 128 atoms at four k-points", "program": "Our DFT code, after the semilocal runs in VASP 6.6.1, with our own scripts for the search, the relaxations and the size correction", "known_error": "As it's run here, against 9 measured levels of interstitials (all in Si or Ge), this method was 0.23 eV off on average, or 20% of the gap (54% at worst), and mostly too high, where guessing mid-gap is 26% off. Any that it didn't find in the gap (2) count as at its edge. That missed our pass mark, since it lacked over a fifth of the levels. It gave no value for 1 more. As it's run here, against 31 measured levels of 4d and 5d metals on a site (21 in Si or Ge), this method was 0.17 eV off on average, or 13% of the gap (32% at worst), and mostly too high, where guessing mid-gap is 25% off. Any that it didn't find in the gap (6) count as at its edge. That passed our mark. It gave no value for 2 more. The tests of the method as it's run here weren't blind: the calculation, and our rules for which values count, were refined after results on those cases had been seen, though nothing was fitted to them."}, "values": {"host_band_gap_eV": 1.79, "stable_charges": [2, 1, 0], "transition_levels": [{"charges": "+2/+1", "above_valence_band_eV": 0.15, "below_conduction_band_eV": 1.65}, {"charges": "+1/0", "above_valence_band_eV": 0.59, "below_conduction_band_eV": 1.2}], "capture_of_a_carrier": {"check_of_the_relaxation_energy": {"method": "r²SCAN+rVV10 in VASP, on its own structures, corrected for each cell's size", "in_the_first_supercell_at_one_k_point_eV": 0.13, "in_128_atoms_with_four_k_points_eV": 0.13}, "charge_before": 1, "captures": "electron", "zero_phonon_line_eV": 1.2, "relaxation_energy_eV": 0.14, "mean_phonon_energy_meV": 31, "huang_rhys_factor": 4.5, "classical_barrier_to_nonradiative_capture_eV": 2.07, "emission_peak_if_radiative_eV": 1.06, "emission_width_at_300_K_eV": 0.21}}}}, "agreement": "The functionals r²SCAN+rVV10, HSE06 and DD-RSH-CAM agree that this defect can turn positive (a donor level), and that it is stable at a charge of +2, +1 and 0. A level counts here however deep it is, and needn't dope the crystal. Of the levels that can be compared, (+2/+1) differs most: r²SCAN+rVV10, HSE06 and DD-RSH-CAM put it 9%, 4% and 8% of the way up their gaps, and differ by 5% of the gap. These results aren't independent: the hybrids start from r²SCAN+rVV10's structures and spins, or from each other's, and try no other charge, and r²SCAN+rVV10 takes HSE06's band edges.", "formation_energy_from_the_elements_in_mid_gap": {"about": "The guest comes from its element at 0 K, and any atom that it replaces returns to its own, so no compound limits their chemical potentials. The Fermi level is in the middle of HSE06's gap, and each method has its own lowest charge there. The elements have r²SCAN's structures and magnetic orders in each method, but for weak moments and moves worth under 0.05 eV, and any change that r²SCAN found in a larger supercell is added in each. Unless it's noted otherwise, the r²SCAN and rev-vdW-DF2 values are VASP's, shifted by our DFT code's difference from it on single points in r²SCAN. The HSE06 value comes from the same code and supercells as its levels, with no dispersion forces. The rev-vdW-DF2 value comes from single points in VASP on r²SCAN's structures and spins, at each charge within 0.5 eV of the lowest in r²SCAN. HSE06's and rev-vdW-DF2's formation energies haven't been checked against measurements. HSE06's value rests on elemental Mo, and a hybrid is poorly suited to a metal with partly filled d bands.", "r²SCAN+rVV10": {"program": "VASP, shifted towards our DFT code", "charge": 0, "energy_eV": 2.69}, "HSE06": {"program": "our DFT code", "charge": 0, "energy_eV": 2.61, "by_charge_with_fermi_level_at_valence_band_top_eV": {"+2": 2.01, "+1": 2.08, "0": 2.61}}, "rev-vdW-DF2": {"program": "VASP, shifted towards our DFT code", "charge": 0, "energy_eV": 2.78}, "agreement": {"on_the_sign": "they agree", "spread_eV": 0.17, "spread_as_percent_of_the_mean_size": 6}}, "explaining_quantities": {"about": "These are for the first supercell, and the charges that came out stable, except those whose energy is only an estimate. Each functional relaxes from the last one's structure, and stops once it's predicted to gain under 8 meV more (16 in r²SCAN, after its first step), so distances may be a few hundredths of an Å off its own minimum, or still the last one's. One k-point can split bonds that should be equal, by as much as 6% for a soft centre in a narrow gap, and so a splitting of that size doesn't show a real distortion. A guest's move off its site may be false too. Orbitals are Kohn–Sham ones at the supercell's one k-point, which misses the band edges, and count from that functional's own valence-band top with no correction for the cell's charge, so they aren't transition levels. The nearest atoms needn't all be bonded.", "host_band_edges_on_r²SCAN+rVV10's_structure_with_the_mean_potentials_aligned": {"r²SCAN+rVV10": {"valence_band_top_eV": 0.0, "conduction_band_bottom_eV": 1.42}, "HSE06": {"valence_band_top_eV": -0.26, "conduction_band_bottom_eV": 1.49}}, "host_static_permittivity_in_r²SCAN_principal_values": [11.5, 11.5, 11.5], "r²SCAN+rVV10": {"moments_and_shares": "within VASP's atomic spheres", "by_charge": {"+2": {"nearest_atoms_Å": {"Al": [2.67, 2.72, 2.8, 2.8], "Sb": [3.04, 3.04, 3.05, 3.07, 3.08, 3.14]}, "largest_move_of_a_host_atom_Å": 0.14, "the_cell's_moment_μB": 2, "moment_on_the_guest_μB": 1.41, "highest_filled_orbital": {"eV": -0.14, "percent_on_the_guest": 68}, "lowest_empty_orbital": {"eV": 0.4, "percent_on_the_guest": 72}}, "+1": {"nearest_atoms_Å": {"Al": [2.63, 2.64, 2.78, 2.78], "Sb": [3.01, 3.09, 3.09, 3.09, 3.09, 3.11]}, "largest_move_of_a_host_atom_Å": 0.12, "the_cell's_moment_μB": 1, "moment_on_the_guest_μB": 0.72, "highest_filled_orbital": {"eV": 0.11, "percent_on_the_guest": 66}, "lowest_empty_orbital": {"eV": 0.67, "percent_on_the_guest": 72}}, "0": {"no_atom_moved_in_this_functional": true, "nearest_atoms_Å": {"Al": [2.63, 2.64, 2.69, 2.71], "Sb": [3.06, 3.07, 3.07, 3.07, 3.07, 3.09]}, "largest_move_of_a_host_atom_Å": 0.03, "the_cell's_moment_μB": 0, "highest_filled_orbital": {"eV": 0.33, "percent_on_the_guest": 67}, "lowest_empty_orbital": {"eV": 1.64, "percent_on_the_guest": 57}}}}, "HSE06": {"moments_and_shares": "Hirshfeld's and Voronoi's, in our DFT code", "by_charge": {"+2": {"nearest_atoms_Å": {"Al": [2.68, 2.74, 2.82, 2.83], "Sb": [3.03, 3.03, 3.04, 3.06, 3.07, 3.11]}, "largest_move_of_a_host_atom_Å": 0.15, "the_cell's_moment_μB": 2, "moment_on_the_guest_μB": 1.51, "highest_filled_orbital": {"eV": -0.25, "percent_on_the_guest": 2}, "lowest_empty_orbital": {"eV": 0.89, "percent_on_the_guest": 44}}, "+1": {"nearest_atoms_Å": {"Al": [2.63, 2.64, 2.79, 2.8], "Sb": [3.01, 3.08, 3.08, 3.08, 3.08, 3.09]}, "largest_move_of_a_host_atom_Å": 0.13, "the_cell's_moment_μB": 1, "moment_on_the_guest_μB": 0.75, "highest_filled_orbital": {"eV": 0.0, "percent_on_the_guest": 38}, "lowest_empty_orbital": {"eV": 1.18, "percent_on_the_guest": 44}}, "0": {"no_atom_moved_in_this_functional": true, "nearest_atoms_Å": {"Al": [2.63, 2.64, 2.69, 2.71], "Sb": [3.06, 3.07, 3.07, 3.07, 3.07, 3.09]}, "largest_move_of_a_host_atom_Å": 0.03, "the_cell's_moment_μB": 0, "highest_filled_orbital": {"eV": 0.27, "percent_on_the_guest": 40}, "lowest_empty_orbital": {"eV": 2.05, "percent_on_the_guest": 10}}}}, "DD-RSH-CAM": {"moments_and_shares": "Hirshfeld's and Voronoi's, in our DFT code", "by_charge": {"+2": {"nearest_atoms_Å": {"Al": [2.68, 2.74, 2.82, 2.83], "Sb": [3.03, 3.03, 3.04, 3.06, 3.07, 3.11]}, "largest_move_of_a_host_atom_Å": 0.15, "the_cell's_moment_μB": 2, "moment_on_the_guest_μB": 1.58, "highest_filled_orbital": {"eV": -0.25, "percent_on_the_guest": 2}, "lowest_empty_orbital": {"eV": 1.04, "percent_on_the_guest": 41}}, "+1": {"nearest_atoms_Å": {"Al": [2.63, 2.64, 2.8, 2.8], "Sb": [3.01, 3.08, 3.08, 3.08, 3.08, 3.09]}, "largest_move_of_a_host_atom_Å": 0.13, "the_cell's_moment_μB": 1, "moment_on_the_guest_μB": 0.79, "highest_filled_orbital": {"eV": -0.05, "percent_on_the_guest": 37}, "lowest_empty_orbital": {"eV": 1.33, "percent_on_the_guest": 40}}, "0": {"no_atom_moved_in_this_functional": true, "nearest_atoms_Å": {"Al": [2.63, 2.64, 2.69, 2.71], "Sb": [3.06, 3.07, 3.07, 3.07, 3.07, 3.09]}, "largest_move_of_a_host_atom_Å": 0.03, "the_cell's_moment_μB": 0, "highest_filled_orbital": {"eV": 0.19, "percent_on_the_guest": 38}, "lowest_empty_orbital": {"eV": 2.1, "percent_on_the_guest": 7}}}}}, "structure": {"host": {"relaxed_in": "r²SCAN+rVV10", "relaxed_by": "our DFT code", "cell": {"a": 6.158}, "sites": [["Al", "4a", 0, 0, 0], ["Sb", "4c", 0.25, 0.25, 0.25]], "starting_structure": "a measured one from the Crystallography Open Database"}, "defect_in_r²SCAN+rVV10": {"supercell_vectors_Å": [[9.237, 0.0, -9.237], [0.0, 9.237, -9.237], [9.237, 9.237, 0.0]], "the_16_nearest_atoms_from_the_guest_by_charge_Å": {"+2": [["Al", 1.53, 1.58, 1.52], ["Al", -1.55, 1.62, -1.54], ["Al", 1.64, -1.61, -1.6], ["Al", -1.61, -1.61, 1.63], ["Sb", 0.0, -3.04, 0.0], ["Sb", 0.02, -0.02, -3.04], ["Sb", -3.05, -0.02, 0.02], ["Sb", -0.02, -0.03, 3.07], ["Sb", 3.08, -0.02, -0.02], ["Sb", 0.0, 3.14, 0.0], ["Al", -1.56, -1.56, -4.61], ["Al", -1.56, -4.61, -1.56], ["Al", 1.57, 1.56, -4.61], ["Al", -4.61, 1.57, 1.57], ["Al", -4.62, -1.56, -1.56], ["Al", 1.57, -4.61, 1.57]], "+1": [["Al", 1.52, 1.52, 1.52], ["Al", -1.53, 1.52, -1.52], ["Al", 1.63, -1.57, -1.62], ["Al", -1.63, -1.57, 1.62], ["Sb", 0.0, -3.01, 0.0], ["Sb", 0.04, -0.02, -3.09], ["Sb", -0.04, -0.02, 3.09], ["Sb", 3.09, -0.02, -0.03], ["Sb", -3.09, -0.02, 0.03], ["Sb", 0.0, 3.11, 0.0], ["Al", 1.55, -4.6, 1.55], ["Al", -1.55, -4.6, -1.55], ["Al", -1.55, -1.55, -4.62], ["Al", 1.55, -1.55, 4.62], ["Al", 4.62, -1.56, 1.55], ["Al", -4.63, -1.55, -1.55]], "0": [["Al", 1.52, 1.51, 1.52], ["Al", -1.53, 1.51, -1.53], ["Al", -1.54, -1.57, 1.54], ["Al", 1.55, -1.58, -1.56], ["Sb", 3.06, -0.01, -0.02], ["Sb", 0.0, 3.07, -0.01], ["Sb", -3.07, -0.01, 0.02], ["Sb", -0.02, -0.01, 3.07], ["Sb", 0.02, -0.01, -3.07], ["Sb", 0.01, -3.09, 0.0], ["Al", -1.55, 4.59, 1.54], ["Al", 1.54, 4.59, -1.55], ["Al", 4.61, 1.53, -1.56], ["Al", 4.6, -1.56, 1.53], ["Al", -4.61, 1.53, 1.55], ["Al", -4.6, -1.56, -1.54]]}}}, "notes": {"on all the methods": ["Charges from +4 to −2 were calculated, in a supercell of 54 atoms whose images lie 13.1 Å apart. There, at one mean-value k-point, away from Γ, VASP relaxed 78 defect structures with PBEsol, and then, with r²SCAN+rVV10, the best at each charge that the defect held. A relaxation stops, often at its first step in the second functional, once it is predicted to gain under 4 meV more in the first or 8 meV in the second (16 after its first step), and that gain is counted. One that runs out of steps may have up to 50 meV left. The size correction (after Kumagai and Oba) uses a static permittivity of 11.5. Of the structures in PBEsol, 48 began from random places, at charges of +2, +1, 0 and −1. Where PBEsol left other forms near the best there, the lowest few were relaxed in r²SCAN+rVV10 too. That stage found no clearly lower state that is counted.", "Only its likeliest places and some random ones were calculated, so a lower one may have been missed.", "A guest that takes a host atom's site, and leaves that atom between the others, can count as this defect too, but the search often misses such forms. The values aren't compared with those of the two as separate defects, which may cost less.", "Only the nearest neighbours are listed, so longer bonds may be left out.", "Every value leaves out spin–orbit coupling, which in r²SCAN+rVV10 narrows the host's gap by 0.21 eV (14%).", "The host was relaxed with its symmetry kept. On a coarser k-mesh that both codes took, VASP's gap with the supercell's PAW files differs from our DFT code's in HSE06 by +0.052 eV (+3.0%), and in DD-RSH-CAM by +0.204 eV (+11.4%). The conduction-band bottom is set by our DFT code's gap, so depths below it from VASP's cells would change by as much against VASP's own.", "DD-RSH-CAM's share of exact exchange comes from the electronic permittivity in r²SCAN, and wasn't made self-consistent. Fitted to the screening in the random-phase approximation on r²SCAN's bands, its inverse range is 1.14 Å⁻¹.", "The search can still miss a lower structure. In 91 settled defects of a random sample, twelve further random starting structures at each charge that they held lowered the least energy at some Fermi level by over 0.1 eV in 11, in r²SCAN's first supercell. The median of those falls was 0.4 eV (17% of the gap), and the largest 1.9 eV. Counting unstable charges too, 27 of 424 states fell by over 0.1 eV. This record's values include no such further random structures.", "To scale any error here, 0.1 eV is 5.7% of this crystal's gap in HSE06. The tests and other runs of ours that the methods' notes cite mostly used earlier builds of the programs."], "on r²SCAN+rVV10": ["Aligned by the mean electrostatic potential, HSE06's valence-band top lies 0.26 eV below r²SCAN+rVV10's, and its conduction-band bottom 0.07 eV above r²SCAN+rVV10's, whose gap is 1.42 eV with the supercell's settings. Unless it is said below, a deep level stays put while those edges move, so its depth changes by that edge's shift.", "With r²SCAN+rVV10, VASP also relaxed the states that are stable or nearly so in a larger supercell, of 128 atoms whose images lie 17.4 Å apart, and corrected them likewise. That changed their energies by +0.01 eV at +2, +0.04 eV at +1, +0.01 eV at 0 and −0.06 eV at −1. In that cell they and the perfect crystal were last relaxed with four k-points in place of one, which by itself changed their energies by up to 0.05 eV. The results include those changes, while the structures and the relaxation that follows a capture are the first cell's. Any other charge takes the change of the nearest one that was repeated. Counting from the valence-band top, the first cell alone gave (+2/+1) at 0.12 eV; (+1/0) at 0.62 eV.", "No negative state was found to be stable in the gap (though the crossing (0/−1) lies only 0.10 eV inside the conduction band).", "At a charge of +2, with two unpaired electrons and 83% of the atoms' spin on one Mo, it has 4 Al at 2.67 to 2.80 Å and 6 Sb at 3.04 to 3.14 Å. At a charge of +1, with one unpaired electron and 81% of the atoms' spin on one Mo, it has 4 Al at 2.63 to 2.78 Å and 6 Sb at 3.01 to 3.11 Å. At a charge of 0, it has 4 Al at 2.63 to 2.71 Å and 6 Sb at 3.06 to 3.09 Å.", "From its element at 0 K, whatever else that would form, it costs 0.18 eV less.", "At a charge of +1 the defect can capture an electron from the conduction-band bottom, which frees 1.18 eV. The atoms then move, by 2.0 amu^½ Å in mass-weighted distance, and give 0.13 eV to phonons, so the emission peaks at 1.05 eV. By the forces that set off that motion, the phonons' mean energy is 31 meV, and so the Huang–Rhys factor is 4.1. That makes the band 0.15 eV wide at half its height in the cold, and 0.20 eV at 300 K. The two states' parabolas cross 2.2 eV up, which is the classical barrier to capture without light. Any error in HSE06's gap passes into these energies. Stiff modes rule the phonons' mean energy, so the Huang–Rhys factor is a lower bound. This isn't the light of a transition within Mo's own d or f shells, which wasn't calculated. In our tests of an earlier version of this method in GaN, emission peaks were 0.15 to 0.9 eV too low, or 4 to 26% of its gap.", "Where Mo has a partly filled d or f shell, its levels are less sure, since r²SCAN misplaces such a shell. That near the valence-band top, and at so high a charge, (+2/+1) may not lie in the gap at all, given the error of the correction for the cell's size.", "These numbers aren't settled, and are only for information. With the Fermi level at the valence-band top, the formation energy came out at 4.05 eV at a charge of +4.", "The level (+2/+1) lies inside r²SCAN's own valence band, and would leave the gap if it moved with that edge to HSE06's.", "The chemical potentials rest on energies at 0 K in r²SCAN+rVV10, by our DFT code, of the elements, the host and any competing phases, each relaxed within its symmetry and searched for lower magnetic states in small cells. Those phases were picked from lists of known and predicted crystals by earlier calculations and learned potentials' estimates, so one may have been missed. Unmeasured cells that seem to be only the host with a little of the guest weren't counted."], "on HSE06": ["Our DFT code then relaxed the perfect cell and seven of the defect's structures in HSE06, on the same lattice but without dispersion forces. The perfect cell's atoms hardly moved. The valence-band top is the perfect cell's highest level, moved by HSE06's step from its k-point to the true top, and the gap of 1.8 eV is HSE06's by our DFT code.", "At each structure's end our DFT code searched for a lower electronic state, with the net spin free. The atoms were held in that search, so it can miss a state that is lower only once they have moved. At a charge of +4 it found a state 0.59 eV lower, with a net moment of 2.0 μB, which isn't counted, since a carrier is in a band or a wide orbital there, which gains too much by exchange with itself in so small a cell.", "With r²SCAN+rVV10, VASP also relaxed the states that are stable or nearly so in a larger supercell, of 128 atoms whose images lie 17.4 Å apart, and corrected them likewise. That changed their energies by +0.01 eV at +2, +0.04 eV at +1, +0.01 eV at 0 and −0.06 eV at −1. In that cell they and the perfect crystal were last relaxed with four k-points in place of one, which by itself changed their energies by up to 0.05 eV. HSE06 wasn't run in that cell, and its energies at those charges are given the same changes. Any other charge takes the change of the nearest one that was repeated.", "As the Fermi level rises through the gap, the defect's charge goes from +2 to +1, then 0. (+2/+1) lies 0.07 eV above the valence-band top and 1.68 eV below the conduction-band bottom. (+1/0) lies 0.53 eV above the valence-band top and 1.23 eV below the conduction-band bottom. No negative state was found to be stable in the gap (though the crossing (0/−1) lies only 0.15 eV inside the conduction band).", "Counting from the valence-band top, the study from r²SCAN+rVV10's energies, in the same gap, has (+2/+1) at 0.16 eV; (+1/0) at 0.58 eV.", "At a charge of +2, with two unpaired electrons and 75% of the atoms' spin on one Mo, it has 4 Al at 2.68 to 2.83 Å and 6 Sb at 3.03 to 3.11 Å. At a charge of +1, with one unpaired electron and 73% of the atoms' spin on one Mo, it has 4 Al at 2.63 to 2.80 Å and 6 Sb at 3.01 to 3.09 Å. At a charge of 0, it has 4 Al at 2.63 to 2.71 Å and 6 Sb at 3.06 to 3.09 Å.", "The defect's own relaxation in HSE06 gained 0.01 eV at +4, 0.01 eV at +2, 0.00 eV at +1, 0.00 eV at 0, 0.01 eV at −1 and 0.00 eV at −2.", "At a charge of +1 the defect can capture an electron from the conduction-band bottom, which frees 1.23 eV. The atoms then move, by 2.0 amu^½ Å in mass-weighted distance, and give 0.13 eV to phonons, so the emission peaks at 1.09 eV. Of that relaxation, 0.02 eV is the correction for the cell's size, mostly for the ions' polarisation beyond it. The motion and its forces are only those within the cell. By the forces that set off that motion, the phonons' mean energy is 31 meV, and so the Huang–Rhys factor is 4.4. That makes the band 0.15 eV wide at half its height in the cold, and 0.21 eV at 300 K. The two states' parabolas cross 2.2 eV up, which is the classical barrier to capture without light. Any error in HSE06's gap passes into these energies. Stiff modes rule the phonons' mean energy, so the Huang–Rhys factor is a lower bound. This isn't the light of a transition within Mo's own d or f shells, which wasn't calculated. This hybrid's light, as it's calculated here, wasn't checked against measurement.", "Where Mo has a partly filled d or f shell, its levels are less sure, since its starting structures and spins come from semilocal functionals, and a hybrid too can misplace such a shell. That near the valence-band top, and at so high a charge, (+2/+1) may not lie in the gap at all, given the error of the correction for the cell's size."], "on DD-RSH-CAM": ["Our DFT code then relaxed the perfect cell and seven of the defect's structures in DD-RSH-CAM, on the same lattice but without dispersion forces. The perfect cell's atoms hardly moved. The valence-band top is the perfect cell's highest level, moved by DD-RSH-CAM's step from its k-point to the true top, and the gap of 1.8 eV is DD-RSH-CAM's by our DFT code. DD-RSH-CAM's share of exact exchange falls from 100% at short range to 10% at long range, which is the inverse of the crystal's electronic permittivity, and is half way between at 0.4 Å.", "At each structure's end our DFT code searched for a lower electronic state, with the net spin free. The atoms were held in that search, so it can miss a state that is lower only once they have moved. For the states that count it found none more than 0.03 eV lower.", "With r²SCAN+rVV10, VASP also relaxed the states that are stable or nearly so in a larger supercell, of 128 atoms whose images lie 17.4 Å apart, and corrected them likewise. That changed their energies by +0.01 eV at +2, +0.04 eV at +1, +0.01 eV at 0 and −0.06 eV at −1. In that cell they and the perfect crystal were last relaxed with four k-points in place of one, which by itself changed their energies by up to 0.05 eV. DD-RSH-CAM wasn't run in that cell, and its energies at those charges are given the same changes. Any other charge takes the change of the nearest one that was repeated.", "As the Fermi level rises through the gap, the defect's charge goes from +2 to +1, then 0. (+2/+1) lies 0.15 eV above the valence-band top and 1.65 eV below the conduction-band bottom. (+1/0) lies 0.59 eV above the valence-band top and 1.20 eV below the conduction-band bottom. No negative state was found to be stable in the gap (though the crossing (0/−1) lies only 0.12 eV inside the conduction band).", "Counting from the valence-band top, the study from r²SCAN+rVV10's energies, in HSE06's gap of 1.8 eV, has (+2/+1) at 0.16 eV; (+1/0) at 0.58 eV. That puts (+2/+1) 1.60 eV and (+1/0) 1.18 eV below HSE06's conduction-band bottom.", "At a charge of +2, with two unpaired electrons and 78% of the atoms' spin on one Mo, it has 4 Al at 2.68 to 2.83 Å and 6 Sb at 3.03 to 3.11 Å. At a charge of +1, with one unpaired electron and 76% of the atoms' spin on one Mo, it has 4 Al at 2.63 to 2.80 Å and 6 Sb at 3.01 to 3.09 Å. At a charge of 0, it has 4 Al at 2.63 to 2.71 Å and 6 Sb at 3.06 to 3.09 Å.", "In DD-RSH-CAM some of the charge is in a band at a charge of +4, so that state is left out.", "The defect's own relaxation in DD-RSH-CAM gained 0.01 eV at +2, 0.01 eV at +1, 0.00 eV at 0, 0.01 eV at −1 and 0.01 eV at −2.", "At a charge of +1 the defect can capture an electron from the conduction-band bottom, which frees 1.20 eV. The atoms then move, by 2.0 amu^½ Å in mass-weighted distance, and give 0.14 eV to phonons, so the emission peaks at 1.06 eV. Of that relaxation, 0.02 eV is the correction for the cell's size, mostly for the ions' polarisation beyond it. The motion and its forces are only those within the cell. By the forces that set off that motion, the phonons' mean energy is 31 meV, and so the Huang–Rhys factor is 4.5. That makes the band 0.15 eV wide at half its height in the cold, and 0.21 eV at 300 K. The two states' parabolas cross 2.1 eV up, which is the classical barrier to capture without light. Any error in DD-RSH-CAM's gap passes into these energies. Stiff modes rule the phonons' mean energy, so the Huang–Rhys factor is a lower bound. This isn't the light of a transition within Mo's own d or f shells, which wasn't calculated. This hybrid's light, as it's calculated here, wasn't checked against measurement.", "Where Mo has a partly filled d or f shell, its levels are less sure, since its starting structures and spins come from semilocal functionals, and a hybrid too can misplace such a shell. That near the valence-band top, and at so high a charge, (+2/+1) may not lie in the gap at all, given the error of the correction for the cell's size."]}, "run_times": ["HSE06 single point, with a search for lower states, in our DFT code (54 atoms): 125 s on 8 vCPUs (AMD EPYC).", "HSE06 relaxation, with a search for lower states, in our DFT code (54 atoms): 87 s on 8 vCPUs (AMD EPYC).", "HSE06 band edges of the host in our DFT code (2 atoms): 5 s on 16 vCPUs (AMD EPYC).", "HSE06 relaxation, with a search for lower states, in our DFT code, 7 runs (55 atoms): 18 to 23 s each on one H200.", "DD-RSH-CAM single point, with a search for lower states, in our DFT code (54 atoms): 146 s on 8 vCPUs (AMD EPYC).", "DD-RSH-CAM relaxation, with a search for lower states, in our DFT code (54 atoms): 109 s on 8 vCPUs (AMD EPYC).", "DD-RSH-CAM band edges of the host in our DFT code (2 atoms): 6 s on 16 vCPUs (AMD EPYC).", "DD-RSH-CAM relaxation, with a search for lower states, in our DFT code, 7 runs (55 atoms): 27 to 38 s each on one H200.", "HSE06 single point, with a search for lower states, in our DFT code (55 atoms): 9 s on one H200.", "DD-RSH-CAM single point, with a search for lower states, in our DFT code (55 atoms): 14 s on one H200.", "HSE06 single point of a reference in our DFT code (1 atoms): 11 s on 8 vCPUs (AMD EPYC).", "r²SCAN+rVV10 single point, with a search for lower states, in our DFT code, 4 runs (54 to 55 atoms): 38 to 251 s each on 8 vCPUs (AMD EPYC, Intel Xeon).", "r²SCAN+rVV10 single point of a reference in our DFT code (1 atoms): 4 s on 8 vCPUs (AMD EPYC).", "G₀W₀ of the host in our DFT code (2 atoms): 9 s on 16 vCPUs (AMD EPYC).", "G₀W₀ of a doped supercell in our DFT code (55 atoms): 66 s on 16 vCPUs (AMD EPYC)."]}